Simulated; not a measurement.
{"formula": "BaMgAu4Ga2", "space_group": "R-3m", "property": "Mössbauer parameters", "of": {"nucleus": "197Au"}, "method": {"name": "r²SCAN", "program": "dft", "known_error": "Those of linear gold(I) were 11 to 38% too small, and those of square-planar gold(III) up to 1.9 mm/s off, most of all where the measured one is near zero."}, "notes": ["Spin–orbit coupling is left out, which can move the gradients at and beside Au. In our tests it moved some heavy elements' by next to nothing, and Bi's in Bi₂Se₃ by over half.", "The line was fitted to shifts from −1.47 to +2.45 mm/s, so one outside that range may be further off."], "values": {"sites": {"Au1": {"isomer_shift_mm_per_s": null, "quadrupole_splitting_mm_per_s": null}, "Au2": {"isomer_shift_mm_per_s": null, "quadrupole_splitting_mm_per_s": 1.56, "Vzz_1e21_V_per_m2": 14.7, "asymmetry": 0, "Vzz_axis": "along c (towards a neighbouring Mg)"}}}, "structure": {"cell": {"a": 4.508, "c": 29.063}, "sites": [["Ba", "3a", 0, 0, 0], ["Mg", "3b", 0, 0, 0.5], ["Au", "6c", 0, 0, 0.1377], ["Au", "6c", 0, 0, 0.4071], ["Ga", "6c", 0, 0, 0.2386]], "relaxed_in": "r²SCAN", "starting_structure": "a calculated one from the Alexandria database"}, "ground_state": {"method": "r²SCAN", "program": "dft", "energy_above_hull_meV_per_atom": 110, "magnetic_order": "none"}, "notes_on_the_results": {"notes": ["The parameters are for atoms at rest. Velocities are for the γ ray of 77.3 keV. The splitting has the sign of eQVzz, for the ground level's tabulated quadrupole moment Q of +547 mb (Stone, IAEA, INDC(NDS)-0833, 2021). A site's number counts its element's sites in the structure's order.", "At Au1 the isomer shift comes out as +2.96 mm/s.", "At Au1 the calculation gives a quadrupole splitting of +0.02 mm/s, from Vzz = +0.193 along c (towards a neighbouring Ga) and η = 0 (a coarser mesh of k-points changes it by 0.04 mm/s), with Vzz in 10²¹ V/m². The mesh changes the quadrupole splitting by more than its size, so it isn't given as a value.", "At Au2 the isomer shift comes out as +5.49 mm/s.", "By Löwdin's projections in the DFT code, Au1's d orbitals hold 9.73 electrons, and dxy + dx²−y² − (dxz + dyz)/2 − dz² is 0.00, with z along the axis of Vzz; Au2's d orbitals hold 9.66 electrons, and dxy + dx²−y² − (dxz + dyz)/2 − dz² is −0.05, with z along the axis of Vzz. These counts move charge from anions to cations, so they compare only between sites with like neighbours, and to about 0.03 electron. A positive imbalance makes Vzz more positive, but uneven p orbitals, which aren't counted, often outweigh it.", "The isomer shift is against a source in Pt, from the density at the nucleus by a straight line that is fitted to the measured shifts of 12 sites. It misses those by nearly a fifth of their range, so the shift isn't given as a value."]}, "run_times": {"this_property": ["r²SCAN single point with electric field gradients (8 atoms, 2,700 k-points): 1.8 min on 4 vCPUs (Intel Xeon).", "r²SCAN single point with electric field gradients on a coarser k-mesh as a check (8 atoms, 1,372 k-points): 49 s on 4 vCPUs (Intel Xeon).", "r²SCAN single point (8 atoms, 578 k-points): 47 s on 4 vCPUs (Intel Xeon).", "Together these used 14 vCPU-minutes."]}}